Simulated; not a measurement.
{"formula": "C28H28Cl2Sn2", "space_group": "P-1", "property": "relaxed structure and formation energy", "method": {"name": "r²SCAN+rVV10", "program": "dft", "known_error": "On molecular and organic crystals with hydrogen in our tests, none with a Hubbard U, it put 14 formation energies 0.1 eV per atom below their measured enthalpies, and made volumes 5% too small, on average. Its competing phases and elements may have used any of our builds. Put on one zero, their energies agreed within 0.13 meV per atom in nine of ten, but about one magnetic run in fifty ended in another state."}, "notes": ["The values with spin–orbit coupling rest on a further run, with no atom moved. All the others leave it out.", "The hull is built from a list of measured and predicted phases of these elements, in the same method. Most of those were relaxed by a learned potential and then loosely by DFT, which in a few left the potential's cell as it was.", "The formation energy leaves out zero-point energy, which matters with so much hydrogen.", "The cohesive energy is relative to free atoms, and not to free molecules.", "An organic compound can lie far above the hull and still keep, since its bonds change only over high barriers.", "The groups are judged by their atoms' distances, and leave out bonds to metals.", "A label such as C1 counts that element's sites, in the structure's order.", "Our list of phases has no other structure of this formula, so none was compared.", "In a crystal of molecules, the gap in r²SCAN+rVV10 was typically 35 to 45% narrower than by G₀W₀ in our tests."], "caution": "Some of these results are doubtful; see the notes after them.", "values": {"formation_energy_eV_per_atom": -0.037, "energy_above_hull_meV_per_atom": 174, "cohesive_energy_eV_per_atom": 4.88, "band_gap_eV": 4.13, "gap_is_direct": true, "least_direct_gap_eV": 4.13, "density_g_per_cm3": 1.75, "volume_Å3_per_atom": 10.64, "magnetic_order": "none", "formation_energy_with_spin_orbit_eV_per_atom": -0.036, "band_gap_with_spin_orbit_eV": 4.12, "least_direct_gap_with_spin_orbit_eV": 4.12, "covalent_groups_of_non_metals_per_formula_unit": {"C6H5": 4, "C4H8": 1}, "dimensions_of_bonding": 0, "is_polar": false, "nearest_neighbours_Å": {"C–H": 1.08, "C–C": 1.39, "Sn–C": 2.14, "Sn–Cl": 2.42}, "neighbours": {"Sn": "3 C (1 at 2.14 and 2 at 2.15 Å) and 1 Cl at 2.42 Å [SnC₃Cl, with angles of 99 to 123°]", "C1, C3, C5, C8, C9, C10, C11, C12, C13 and C14": "1 H at 1.08 to 1.09 Å and 2 C at 1.39 to 1.40 Å (C–C–C 120 to 121°)", "C2": "2 H at 1.10 Å (107° apart) and 2 C at 1.53 Å (C–C–C 112°)", "C4": "2 H at 1.09 Å (108° apart), 1 C at 1.53 Å and 1 Sn at 2.15 Å (C–C–Sn 110°)", "C6 and C7": "2 C at 1.40 Å (119° apart) and 1 Sn at 2.14 to 2.15 Å", "H1, H2, H3, H4, H5, H6, H7, H8, H9, H10, H11, H12, H13 and H14": "1 C at 1.08 to 1.10 Å", "Cl": "1 Sn at 2.42 Å"}, "lowest_mixture_of_other_formulas": [{"formula": "CH4", "space_group": "I-43m", "share_of_atoms": 0.583, "formation_energy_eV_per_atom": -0.258, "structure_is_from": "the Materials Project"}, {"formula": "C", "share_of_atoms": 0.35}, {"formula": "SnCl2", "space_group": "Pnma", "share_of_atoms": 0.05, "formation_energy_eV_per_atom": -1.218, "structure_is_from": "the Materials Project"}, {"formula": "Sn", "share_of_atoms": 0.017}], "energy_above_that_mixture_meV_per_atom": 174}, "structure": {"cell": {"a": 5.941, "b": 9.097, "c": 12.57, "alpha": 100.38, "beta": 100.02, "gamma": 101.66}, "sites": [["Sn", "2i", 0.1236, 0.3902, 0.1837], ["C", "2i", 0.0061, 0.2413, 0.3769], ["C", "2i", 0.0233, 0.9354, 0.9584], ["C", "2i", 0.0501, 0.1901, 0.4747], ["C", "2i", 0.1186, 0.223, 0.0385], ["C", "2i", 0.1411, 0.7317, 0.2586], ["C", "2i", 0.192, 0.3145, 0.3359], ["C", "2i", 0.2502, 0.6322, 0.1993], ["C", "2i", 0.2177, 0.8904, 0.2727], ["C", "2i", 0.2805, 0.211, 0.5325], ["C", "2i", 0.4225, 0.3362, 0.395], ["C", "2i", 0.4363, 0.6938, 0.1539], ["C", "2i", 0.4036, 0.9508, 0.2272], ["C", "2i", 0.4662, 0.2843, 0.4924], ["C", "2i", 0.5126, 0.8527, 0.1681], ["H", "2i", 0.0188, 0.0413, 0.1244], ["H", "2i", -0.006, 0.6858, 0.2934], ["H", "2i", 0.0471, 0.2616, 0.9652], ["H", "2i", 0.0964, 0.8678, 0.4953], ["H", "2i", 0.1744, 0.7761, 0.6671], ["H", "2i", 0.2115, 0.9383, 0.9763], ["H", "2i", 0.1322, 0.9671, 0.3186], ["H", "2i", 0.3023, 0.2225, 0.0391], ["H", "2i", 0.3161, 0.1709, 0.6085], ["H", "2i", 0.3421, 0.1004, 0.8669], ["H", "2i", 0.3541, 0.6966, 0.4621], ["H", "2i", 0.5242, 0.6192, 0.1077], ["H", "2i", 0.4616, 0.0744, 0.2371], ["H", "2i", 0.5703, 0.3952, 0.3664], ["Cl", "2i", 0.2936, 0.6256, 0.8347]], "relaxed_in": "r²SCAN+rVV10", "before_relaxation": {"source": "a measured one from the Crystallography Open Database", "space_group": "P-1", "cell": {"a": 6.36, "b": 9.146, "c": 12.946, "alpha": 99.92, "beta": 100.85, "gamma": 102.58}, "sites": [["Sn", "2i", 0.0918, 0.3821, 0.1844], ["C", "2i", 0.0028, 0.2457, 0.3784], ["C", "2i", 0.0199, 0.94, 0.9571], ["C", "2i", 0.058, 0.2006, 0.4768], ["C", "2i", 0.1064, 0.2221, 0.0469], ["C", "2i", 0.1505, 0.7276, 0.2571], ["C", "2i", 0.1662, 0.3117, 0.3327], ["C", "2i", 0.2256, 0.6211, 0.1995], ["C", "2i", 0.241, 0.8816, 0.2714], ["C", "2i", 0.274, 0.2184, 0.5258], ["C", "2i", 0.3832, 0.3272, 0.3836], ["C", "2i", 0.4025, 0.6731, 0.1521], ["C", "2i", 0.413, 0.9325, 0.2271], ["C", "2i", 0.432, 0.2802, 0.4802], ["C", "2i", 0.494, 0.8292, 0.1664], ["H", "2i", 0.0243, 0.037, 0.1112], ["H", "2i", 0.0305, 0.6943, 0.2887], ["H", "2i", 0.0448, 0.252, 0.9836], ["H", "2i", 0.0558, 0.8426, 0.4911], ["H", "2i", 0.1484, 0.7698, 0.6562], ["H", "2i", 0.1737, 0.9451, 0.9717], ["H", "2i", 0.1836, 0.9533, 0.3124], ["H", "2i", 0.2571, 0.2238, 0.0492], ["H", "2i", 0.3111, 0.1873, 0.5918], ["H", "2i", 0.3882, 0.1354, 0.8659], ["H", "2i", 0.417, 0.7074, 0.4856], ["H", "2i", 0.4587, 0.6013, 0.1105], ["H", "2i", 0.478, 0.0395, 0.2382], ["H", "2i", 0.4998, 0.3702, 0.3527], ["Cl", "2i", 0.2969, 0.6371, 0.8391]]}}, "measured": ["Measured at 293 K: a = 6.360 Å, b = 9.146 Å, c = 12.946 Å, α = 99.92°, β = 100.85° and γ = 102.58° (Dakternieks et al., Zeitschrift für Kristallographie - New Crystal Structures 214, 515, 1999; COD 8101578). The relaxed volume is 9.2% smaller. In the measured cell, the relaxed fractional coordinates put every atom but H within 0.26 Å of its measured place, and every H within 0.45 Å. A measured place of H is often rough, above all where it was found with X-rays, which hardly see H and put it too near the atom that it is bonded to."], "notes_on_the_results": {"notes": ["DFT reaches this structure both by itself and after a learned potential has taken the relaxation's first steps. No distortion of lower symmetry was looked for, except any that an order of spins or orbitals brings, so the crystal may be unstable against one.", "Its volume ends 9% smaller and its cell's a ends 7% shorter than in the measured structure from which it began. The calculation leaves out thermal and zero-point expansion.", "The strongest bonds, judged by their lengths, form separate Sn₂C₂₈H₂₈Cl₂ groups, and the shortest contact between those is H–H at 2.30 Å. Between atoms other than H it is C–C at 3.37 Å.", "The formation energy is relative to grey Sn, graphite, H₂ molecules and Cl₂ molecules.", "No moments survive from a start with parallel spins.", "The band gap is direct, at the zone-boundary point k = (−0.5, 0.5, 0.5). Here k is in the reciprocal axes of the conventional cell."]}, "run_times": {"relaxation_and_ground_state": ["The learned potential PET-MAD, first guess at the structure, which DFT may not use (60 atoms): 62 s on 4 vCPUs (AMD EPYC).", "r²SCAN+rVV10 single point, 3 runs (60 atoms): from 9 s (12 k-points) to 16 s (16 k-points, spin-polarised) on 16 vCPUs (AMD EPYC), summing to 40 s.", "r²SCAN+rVV10 relaxation, 5 runs (60 atoms): from 8 s (12 k-points, 2 steps) to 43 s (16 k-points, 14 steps) on 16 vCPUs (AMD EPYC), summing to 2.0 min.", "r²SCAN+rVV10 single point with band energies, 2 runs (60 atoms, 16 k-points): 16 s (bands at 39 k-points) and 30 s (bands at 110 k-points) on 16 vCPUs (AMD EPYC).", "r²SCAN+rVV10+SOC single point with band energies (60 atoms, 12 k-points, bands at 12 k-points): 22 s on 16 vCPUs (AMD EPYC).", "Together these used 66 vCPU-minutes."]}}